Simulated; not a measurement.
{"formula": "Li5TlO4", "space_group": "P4_2/nmc", "property": "point defect", "of": {"defect": "Co on Li's site", "site": ["Li", "8f", 0.1204, 0.8796, 0.25]}, "method": {"name": "r²SCAN supercell at one k-point, searched from several starting structures in PBEsol, corrected for its size, and set against HSE06's band edges", "program": "VASP 6.6.1, with our DFT code for the band edges and the permittivity, and pydefect 0.10.1 for the correction", "known_error": "Twenty-nine levels of Ti to Cu, nearly all in tetrahedral semiconductors, were 0.2 eV from measured ones on average, but both in gaps of over 3.5 eV were 0.8 too high; formation energies were 0.5 eV off for Schottky and Frenkel pairs, nearly all in halides, and a like calculation of neutral oxygen vacancies was 0.8 eV off."}, "notes": ["Only the nearest neighbours are listed, so longer bonds may be left out.", "The remaining notes are on the crystal's structure and ground state.", "The gap in r²SCAN is typically 20 to 30% too narrow, by our tests."], "caution": "Some of these results are doubtful; see the notes after them.", "values": {"stable_charges": null, "transition_levels": null, "formation_energy_with_fermi_level_at_valence_band_top_eV": null, "formation_energy_with_fermi_level_in_mid_gap_eV": null}, "structure": {"origin_choice": 2, "cell": {"a": 13.197, "c": 4.707}, "sites": [["Li", "2a", 0.75, 0.25, 0.75], ["Li", "2b", 0.75, 0.25, 0.25], ["Li", "4d", 0.25, 0.25, 0.1543], ["Li", "8f", -0.0113, 0.0113, 0.25], ["Li", "8f", 0.1204, 0.8796, 0.25], ["Li", "16h", 0.11, 0.1413, 0.6849], ["Tl", "8g", 0.25, 0.5231, 0.7113], ["O", "8g", 0.25, 0.1338, 0.9117], ["O", "8g", 0.25, 0.6359, 0.0238], ["O", "16h", 0.0101, 0.1143, 0.9699]], "relaxed_in": "r²SCAN", "starting_structure": "a measured one from the Crystallography Open Database"}, "ground_state": {"method": "r²SCAN", "program": "our DFT code", "energy_above_hull_meV_per_atom": 0, "magnetic_order": "none"}, "notes_on_the_results": {"notes": ["Charges from +4 to −2 were calculated, in a supercell of 160 atoms whose images lie 9.4 Å apart. There, at one mean-value k-point, away from Γ, VASP relaxed 43 defect structures with PBEsol, and then, with r²SCAN, the best at each charge that the defect held. A relaxation stops, often at its first step in the second functional, once it is predicted to gain under 4 meV more in the first or 8 meV in the second, and that gain is counted. One that runs out of steps may have up to 50 meV left. The size correction (after Kumagai and Oba) uses a static permittivity of 9.1 to 12.4 by axis. Of three sites it is on the one that is lowest at a charge of +2, by 0.22 and 0.48 eV in PBEsol. Its other charges were started only there, and on another site its levels may differ. Of the six sites that Li has, only three were calculated.", "The band edges are HSE06's, by our DFT code, 3.3 eV apart. Aligned by the mean electrostatic potential, HSE06's valence-band top lies 0.77 eV below r²SCAN's, and its conduction-band bottom 0.30 eV above r²SCAN's, whose gap is 2.24 eV with the supercell's settings. These values leave out spin–orbit coupling, which hardly changes the ground state's gap. Unless it is said below, a deep level stays put while those edges move, so its depth changes by that edge's shift.", "The defect's levels aren't settled, since at a charge of +4, −1 and −2 a run didn't finish or didn't settle.", "The study goes on without counting those runs of the defect, so none of the numbers below is settled. As the Fermi level rises through the gap, the defect's charge goes from +3 to +2, then +1, then −2. (+3/+2) lies 0.53 eV above the valence-band top and 2.78 eV below the conduction-band bottom. (+2/+1) lies 1.63 eV above the valence-band top and 1.67 eV below the conduction-band bottom. (+1/−2) isn't settled: at a charge of 0, a further electron may well be held like the one before it, but this method can't show by how much. The charge of −2 may not be stable at all, since the state at a charge of 0 may lie lower.", "At a charge of +2, with four unpaired electrons and 76% of the atoms' spin on one Co, it has 4 O at 1.86 to 1.89 Å and 1 Li at 2.51 Å, where Li had 4 O at 2.02 Å and 1 Li at 2.42 Å. At a charge of +1, with three unpaired electrons and 87% of the atoms' spin on one Co, it has 4 O at 1.97 Å and 1 Li at 2.48 Å, where Li had 4 O at 2.02 Å and 1 Li at 2.42 Å. At a charge of +3, with five unpaired electrons and 65% of the atoms' spin on one Co, it has 4 O at 1.81 Å and 1 Li at 2.51 Å, where Li had 4 O at 2.02 Å and 1 Li at 2.42 Å. At a charge of −2, with two unpaired electrons and 86% of the atoms' spin on one Co, it has 4 O at 1.77 to 1.89 Å, where Li had 4 O at 2.02 Å and 1 Li at 2.42 Å (of which 1 Li is now 2.72 Å away), and 2 O atoms have moved 1.8 Å off their sites.", "Formation energy, not settled: 0.80 eV with the Fermi level in mid-gap (−3.01 eV at the valence-band top and 2.23 eV at the conduction-band bottom), under the conditions of growth that favour the defect most, with chemical potentials, counted from the elements at 0 K, of −2.01 eV for Co and −2.30 eV for Li, in equilibrium with solid Li₂O from the Materials Project, solid Tl₂O from the Materials Project and solid LiCoO₂ from the Materials Project. Where the energy is below zero, the defect would form until it had moved the Fermi level.", "At a charge of +2 the defect can capture an electron from the conduction-band bottom, which frees 1.67 eV. Its luminescence isn't settled, since its levels aren't, so these numbers are only for information. The atoms then move, by 2.8 amu^½ Å in mass-weighted distance, and give 0.85 eV to phonons, so the emission peaks at 0.82 eV. Of that relaxation, 0.29 eV is the correction for the cell's size, mostly for the ions' polarisation beyond it. The motion and its forces are only those within the cell. By the forces that set off that motion, the phonons' mean energy is 61 meV, and so the Huang–Rhys factor is 14. That makes the band 0.54 eV wide at half its height in the cold, and 0.59 eV at 300 K. The two states' parabolas cross 0.20 eV up, which is the classical barrier to capture without light. Any error in HSE06's gap passes into these energies.", "At a charge of +4, +1, 0, −1 and −2 at least one starting structure didn't settle, or rearranged the whole cell, and is left out. Where Co has a partly filled d or f shell, its levels are less sure, since r²SCAN misplaces such a shell.", "These further numbers aren't settled. By r²SCAN's own states, at +4, +3, +2, +1, 0, −1 and −2, (+1/−2) lies 0.07 eV below the conduction-band bottom, and (+1/0) lies 0.05 eV inside the conduction band. A carrier in a wide orbital is counted from its band edge there, and moves with it from r²SCAN to HSE06. The energy of so spread an electron depends on the cell. At its one k-point, the perfect crystal's lowest empty level lies 0.30 eV above the conduction-band bottom."]}, "run_times": {"this_property": ["Our DFT code, HSE06 single point with band energies (80 atoms, 12 k-points, bands at 2 k-points): 6.7 min on 32 vCPUs (Intel Xeon).", "Our DFT code, r²SCAN single point with band energies (80 atoms, 32 k-points, bands at 4 k-points): 31 s on 16 vCPUs (Intel Xeon).", "Our DFT code, r²SCAN DFPT Γ-point phonons, permittivity and Born charges with their ground state (80 atoms, 16 k-points, further k-points of its own for the field's response): 6.9 min on 16 vCPUs (Intel Xeon).", "pydefect, finite-size charge corrections, 40 runs: 2 to 5 s each on 4 vCPUs, summing to 2.2 min.", "Its runs, timed or not, include those on the perfect crystal, and any on an element, but not those behind its hull of competing phases."]}}